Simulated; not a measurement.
{"formula": "CaPd14Bi", "space_group": "P4/mmm", "property": "orbital make-up of the electronic states", "method": {"name": "r²SCAN, with Löwdin's projections of the states", "program": "our DFT code", "known_error": "In our tests on 61 crystals, our DFT code and VASP agreed within 0.05 eV on a centre and 1 point on a share nine times in ten, but another choice of orbitals often changes a share by 10 to 60% of itself, and typically moves a centre by 0.1 eV, or by 0.3 for an early metal's d and 0.7 for a metal's p."}, "notes": ["Our DFT code projects the states on free atoms' orbitals, made orthogonal by Löwdin's method, and our own script averages over energy, so counts and shares are approximate.", "A shell's centre is the mean energy of the middle 80% of its filled states, over all its element's atoms, and its marks are the means around their 10% and 90% points. Its count includes its share of the bonds, so a formally empty shell has one too.", "Energies are from the Fermi level, and states are counted down to −12 eV, or −17 for Bi 6s and Bi 6p. A shell may have gaps between its marks, so its centre is a mean and needn't be a level. Weight in a distant band can pull a mark far out, and the centre too.", "Densities of states are of both spins, and are converged to about 5%, except beside narrow peaks and in dips. Those at the Fermi level are averaged over about 0.1 eV, so beside a steep edge they take in its tail.", "The rest of the states lies in shells that aren't named, such as most elements' outer s, or in no orbital, as between the atoms. Most metals' empty p shells aren't projected on, so their neighbours' counts and shares take in part of that weight.", "The empty d shell of Ca is projected on for the shares, and not for the counts.", "The d shell of Ca is wide enough to take in part of the neighbours' states, so its weight at the Fermi level can be too high.", "These states are calculated without spin–orbit coupling, which would split Bi 6p."], "values": {"filled_shells": {"Pd 4d": {"electrons_per_atom": 9.4, "centre_eV": -2.41, "lower_mark_eV": -4.3, "upper_mark_eV": -0.5}, "Bi 6s": {"electrons_per_atom": 1.7, "centre_eV": -11.57, "lower_mark_eV": -12.2, "upper_mark_eV": -3.9}, "Bi 6p": {"electrons_per_atom": 3.0, "centre_eV": -4.53, "lower_mark_eV": -5.8, "upper_mark_eV": -1.4}}, "states_at_the_fermi_level_per_eV_per_atom": 1.13, "mean_states_per_eV_per_atom_in_ranges_from_the_fermi_level": {"−1.5 to 0 eV": 1.73, "−0.3 to 0 eV": 1.68, "0 to 0.3 eV": 0.7, "0 to 1.5 eV": 0.37}, "shares_at_the_fermi_level_percent": {"Pd 4d": 89, "Bi 6p": 2, "Ca 3d": 1, "Bi 6s": 1, "the rest": 8}, "states_at_the_fermi_level_per_eV_per_atom_of_its_element": {"Ca 3d": 0.11, "Pd 4d": 1.15, "Bi 6s": 0.1, "Bi 6p": 0.39}}, "structure": {"cell": {"a": 5.646, "c": 8.001}, "sites": [["Ca", "1a", 0, 0, 0], ["Pd", "1b", 0, 0, 0.5], ["Pd", "1d", 0.5, 0.5, 0.5], ["Pd", "2e", 0, 0.5, 0.5], ["Pd", "2f", 0, 0.5, 0], ["Pd", "8r", 0.2505, 0.2505, 0.2593], ["Bi", "1c", 0.5, 0.5, 0]], "relaxed_in": "r²SCAN", "starting_structure": "a calculated one from the Alexandria database"}, "ground_state": {"method": "r²SCAN", "program": "our DFT code", "energy_above_hull_meV_per_atom": 29, "magnetic_order": "none"}, "notes_on_the_results": {"notes": ["Within 1.5 eV of the Fermi level the density of states, per eV and atom and averaged over about 0.1 eV, is highest (2.35) at −1.40 eV. Within 1.5 eV of the Fermi level it is lowest (0.22) at the upper end of that range."]}, "run_times": {"this_property": ["Our DFT code, r²SCAN single point with density of states, 2 runs (16 atoms, 245 k-points, 1,152-point k-mesh for the density of states): 53 to 81 s each on 16 vCPUs (Intel Xeon).", "Of these, the runs added for the analysis of the shells (methods run: r²SCAN) used 22 vCPU-minutes.", "Of these, the runs added for the analysis of the Fermi level (methods run: r²SCAN) used 14 vCPU-minutes.", "A calculation may also rest on runs that weren't added for it."]}}